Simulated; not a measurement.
{"formula": "Ba3AlAs3", "space_group": "Pnma", "property": "electric field gradients and quadrupole couplings", "method": {"name": "r²SCAN+rVV10", "program": "dft", "known_error": "In our tests on 74 crystals, 83 quadrupole couplings of various elements lay typically 10% from the measured ones, and within 25% four times in five, though small ones can be far off."}, "notes": ["The gradients are for atoms at rest. Vzz is the tensor's principal value of largest size. A coupling is the size of eQVzz/h, for the isotope's tabulated quadrupole moment Q (Stone, IAEA, INDC(NDS)-0833, 2021). A site's number counts its element's sites in the structure's order."], "caution": "Some of these results are doubtful; see the notes after them.", "structure": {"cell": {"a": 13.871, "b": 4.534, "c": 14.203}, "sites": [["Ba", "4c", 0.0851, 0.25, 0.1058], ["Ba", "4c", 0.2768, 0.25, 0.3009], ["Ba", "4c", 0.3686, 0.25, 0.9969], ["Al", "4c", 0.0591, 0.25, 0.7061], ["As", "4c", 0.032, 0.25, 0.342], ["As", "4c", 0.0829, 0.25, 0.8792], ["As", "4c", 0.224, 0.25, 0.6292]], "relaxed_in": "r²SCAN+rVV10", "starting_structure": "a guess, made by putting other elements into another crystal's structure, and relaxing or resizing it with learned potentials"}, "values": {"sites": {"Ba1": {"Vzz_1e21_V_per_m2": 3.62, "asymmetry": 0.9, "isotope": "137Ba", "quadrupole_coupling_size_MHz": 20.7, "highest_NQR_line_MHz": 11.6}, "Ba2": {"Vzz_1e21_V_per_m2": 10.8, "asymmetry": 0.08, "isotope": "137Ba", "quadrupole_coupling_size_MHz": 61.8, "highest_NQR_line_MHz": 30.9}, "Ba3": {"Vzz_1e21_V_per_m2": 12.0, "asymmetry": 0.02, "isotope": "137Ba", "quadrupole_coupling_size_MHz": 68.7, "highest_NQR_line_MHz": 34.3}, "Al": {"Vzz_1e21_V_per_m2": -1.58, "asymmetry": 0.31, "isotope": "27Al", "quadrupole_coupling_size_MHz": 5.6, "highest_NQR_line_MHz": 1.65}, "As1": {"Vzz_1e21_V_per_m2": 14.5, "asymmetry": 0.88, "Vzz_axis": "along b", "isotope": "75As", "quadrupole_coupling_size_MHz": 109, "highest_NQR_line_MHz": 61.0}, "As2": {"Vzz_1e21_V_per_m2": 12.9, "asymmetry": 0.44, "Vzz_axis": "at 13° to its shortest bond (to Al)", "isotope": "75As", "quadrupole_coupling_size_MHz": 96.7, "highest_NQR_line_MHz": 49.9}, "As3": {"Vzz_1e21_V_per_m2": 12.5, "asymmetry": 0.31, "Vzz_axis": "towards a neighbouring Al", "isotope": "75As", "quadrupole_coupling_size_MHz": 94.4, "highest_NQR_line_MHz": 47.9}}}, "ground_state": {"method": "r²SCAN+rVV10", "program": "dft", "energy_above_hull_meV_per_atom": 35, "magnetic_order": "none"}, "notes_on_the_results": {"notes": ["By Löwdin's projections, As1's p orbital along the axis of Vzz holds 1.18 electrons, and the two across it 1.38 each on average; As2's p orbital along the axis of Vzz holds 1.20 electrons, and the two across it 1.39 each on average; As3's p orbital along the axis of Vzz holds 1.20 electrons, and the two across it 1.38 each on average. These counts move charge from anions to cations, so they compare only between sites with like neighbours, and to about 0.03 electron. In our tests such counts followed large changes of a gradient, but not always those of about 10%.", "Where the asymmetry is near 1, Vzz's sign and axis say little.", "The remaining notes are on the crystal's structure and ground state.", "The crystal lies 35 meV per atom above another structure of this formula, a measured one (COD 1540502) in space group Cmce.", "At its size, the gap in r²SCAN+rVV10 is typically 20 to 40% too narrow, by our tests, and can be under half the real one."]}, "run_times": {"this_property": ["r²SCAN+rVV10 single point with electric field gradients (28 atoms, 60 k-points): 38 s on 16 vCPUs (Intel Xeon).", "r²SCAN+rVV10 single point (28 atoms, 60 k-points): 33 s on 16 vCPUs (Intel Xeon).", "Together these used 19 vCPU-minutes."]}}